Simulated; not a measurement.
{"formula": "Y3RhCu2", "space_group": "P-3m1", "property": "optical response and colour of a metal", "method": {"name": "r²SCAN", "program": "dft", "known_error": "In our tests on 21 metals, its reflectance near 633 nm missed the measured one by 4 percentage points in the median, but by 19 to 28 in copper, TiN and AuAl₂, and in an earlier test by 38 in VN."}, "notes": ["The spectrum is that of independent particles, without local fields or spin–orbit coupling. The free electrons' damping isn't calculated, but taken as 0.1 eV. The transitions between bands are smeared by 0.1 eV, and their lifetimes, which would smooth peaks and dips, are left out.", "A reflectance is a flat surface's at normal incidence, and the colour is that of its mirror reflection in daylight. They and ε are means over polarisations. The film is free-standing and has that mean ε, and the sunlight is AM1.5G. The sphere is far smaller than the wavelength, and a value for a range is a mean over photon energy.", "r²SCAN puts the filled d bands of Cu too high, so any transitions from them begin too low, in a true metal by some tenths of an eV.", "The lowest plasmon is taken as the first energy at which ε₁ rises through zero with an ε₂ under 2, or under 5 if that zero is sharp. The strongest peak of energy loss can lie far higher. Over 8 eV ε₁ often grazes zero, so the plasmon can be many eV wide, and another zero could have counted. Its energy hasn't been tested against measurement."], "values": {"unscreened_plasma_energy_of_free_electrons_eV": 5.15, "least_unscreened_plasma_energy_over_polarisations_eV": 5.04, "polarisation_of_plasmon_and_onset": "none, as they are those of the mean ε", "lowest_plasmon_eV": 11.92, "interband_onset_eV": null, "reflectance_percent": {"450 nm": 37, "550 nm": 40, "633 nm": 51, "650 nm": 54}, "permittivity_at_633_nm": {"ε1": -3.8, "ε2": 8.6}, "interband_ε2": {"0.5 eV": 55, "0.75 eV": 35, "1 eV": 19, "1.25 eV": 14, "1.5 eV": 11, "2 eV": 8.1, "3 eV": 8.4, "5 eV": 11}, "plasmonic_quality_−ε1/ε2_at_633_nm": 0.44, "colour_CIELAB": {"L*": 71, "a*": 4, "b*": 5, "C*": 7}, "sunlight_absorbed_by_an_opaque_piece_percent": 41, "daylight_through_a_10_nm_film_percent": 45, "width_of_hyperbolic_range_eV": 0.0, "absorption_of_a_small_sphere_in_water_um2_per_um3": {"400 to 700 nm": 25, "700 to 1350 nm": 7.8}, "mean_interband_ε2_from_800_to_2500_nm": 25}, "structure": {"cell": {"a": 4.868, "c": 5.988}, "sites": [["Y", "1a", 0, 0, 0], ["Y", "2d", "1/3", "2/3", 0.3381], ["Rh", "1b", 0, 0, 0.5], ["Cu", "2d", "1/3", "2/3", 0.8398]], "relaxed_in": "r²SCAN", "starting_structure": "a calculated one from the Alexandria database"}, "ground_state": {"method": "r²SCAN", "program": "dft", "energy_above_hull_meV_per_atom": 23, "magnetic_order": "none"}, "notes_on_the_results": {"notes": ["The free electrons' plasma energy is 5.15 eV (5.2 across c and 5.0 along c). The mean ε₁ first rises through zero at 2.23 eV, but with an ε₂ of 8.5 that is too damped to count as a plasmon. The lowest zero that is sharp, or has little loss, is the plasmon at 11.92 eV.", "Up to 8 eV, the mean ε₂ of the transitions between bands has a local peak of 11 at 5.0 eV. It is already over 1 at 0.3 eV, the lowest energy that is looked at, so no onset is given. A clear window, in which it stays under 1 just above the plasmon, is looked for only where the plasmon lies under 5 eV.", "At 633 nm, depending on the polarisation, it reflects 50% across c and 53% along c, a contrast of 3 points.", "The absorption of a small sphere of it in water has no strong, clear peak between 0.5 and 5 eV. The sphere's plasmon needs ε₁ near −3.5 and a small ε₂.", "From 2.13 eV to 2.53 eV, ε₁ is negative for one polarisation and positive for another, and that is the widest of several such stretches. But to count as hyperbolic it has to be larger in size than ε₂ in both, and no such range is 0.05 eV wide. Within that stretch it comes nearest at 2.28 eV, where ε is 1.4 + 9.2i across c and −1.9 + 8.0i along c."]}, "run_times": {"this_property": ["r²SCAN single point with independent-particle optics (6 atoms, 486 k-points, 102 bands, k·p interpolation between the k-points): 52 s on 4 vCPUs (AMD EPYC)."]}}